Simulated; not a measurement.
{"formula": "Sc2V2Ge2N", "space_group": "I4/mmm", "property": "magnetic ground state among collinear orders", "method": {"name": "r²SCAN", "program": "dft", "known_error": "On metals of V to Ni other than oxides and halides in our tests, it told rightly whether a magnet has a net moment or is an antiferromagnet in 82 of 96, made strong magnets' net moments 14% too large on average, and gave moments to 13 of 22 that have no magnetic order. Its competing phases and elements may have used any of our builds. Put on one zero, their energies agreed within 0.13 meV per atom in nine of ten, but about one magnetic run in fifty ended in another state."}, "notes": ["The moments are spins alone, and a site's is that within a sphere whose radius is about 0.4 of its atom's shortest bond.", "Plain r²SCAN's moments in the antiferromagnetic metals that we tested were about right where the measured ones are large, but 1 to 2 μB too high where those are about 2 μB or less. Plain r²SCAN also gives moments, small or large, to many metals that have no magnetic order."], "caution": "Some of these results are doubtful; see the notes after them.", "values": {"magnetic_order": "antiferromagnetic", "kind_of_order_is_decided_in_this_method": true, "net_moment_μB_per_formula_unit": 0.0, "site_moments_μB": {"V": [1.28, -1.28]}, "list_of_orders": [{"order": "spins opposed in half of the V–V pairs at 2.78 Å, none of the other V–V pairs at 3.93 Å, all of the bridged V–V pairs at 3.93 Å and half of the V–V pairs at 6.98 Å (1.0 μB on V)", "energy_meV_per_magnetic_atom": -82}, {"order": "the ground state's order (spins opposed in half of the V–V pairs at 2.78 Å, all of the other V–V pairs at 3.93 Å, all of the bridged V–V pairs at 3.93 Å and all of the V–V pairs at 6.98 Å)", "energy_meV_per_magnetic_atom": -79}, {"order": "spins opposed in half of the V–V pairs at 2.78 Å, all of the other V–V pairs at 3.93 Å, all of the bridged V–V pairs at 3.93 Å and half of the V–V pairs at 6.98 Å", "energy_meV_per_magnetic_atom": -73}, {"order": "parallel spins (0.7 μB on V)", "energy_meV_per_magnetic_atom": 0}]}, "structure": {"cell": {"a": 3.984, "c": 13.903}, "sites": [["Sc", "4e", 0, 0, 0.1603], ["V", "4c", 0, 0.5, 0], ["Ge", "4e", 0, 0, 0.3648], ["N", "2a", 0, 0, 0]], "relaxed_in": "r²SCAN", "starting_structure": "a calculated one from the Alexandria database"}, "ground_state": {"method": "r²SCAN", "program": "dft", "energy_above_hull_meV_per_atom": 50}, "notes_on_the_results": {"notes": ["By their coarse meshes of k-points, the list's energies can be several meV off.", "Spins are opposed in half of the V–V pairs at 2.82 Å and in all at 3.98 Å. The pairs that N bridges at over 140° are V–N–V at 3.98 Å (180°), all opposed.", "This is the lowest state found from 12 collinear starts. The list's distances and energies, per V, are from rougher runs with fewer k-points, on the structure relaxed from parallel spins. With the two compared states relaxed and with the full k-points, this state lies 106 meV per V below parallel spins. The order that is lowest in the list has no final run to set against this one, so the pattern of the opposed spins is in doubt. The list leaves out further states, from −65 up.", "In its magnetic order, a distortion strains the crystal by up to 0.7%, which is averaged out in the structure that is given."]}}